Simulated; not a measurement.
{"film": "amorphous In–Ga–Zn oxide (In:Ga:Zn = 3:1:1)", "defect": "one added H", "series": "Added H atoms in amorphous In–Ga–Zn oxide (In:Ga:Zn = 3:1:1), from site to site", "method": "Plane-wave PAW DFT in our DFT code, at the one k-point (¼, ¼, ¼) and at the film's own fixed lattice. r²SCAN found the structures, with the middle of a smooth cutoff at 330 eV in the searches and then at 540 eV. HSE06, DD-PBE0 and HISS are single points at those structures, at 510 eV. DD-PBE0 has 1/ε∞ = 0.26 of exact exchange, by the film's calculated ε∞, and HISS is a double range-separated hybrid. An even number of electrons was relaxed without spin, and then tested for a lower magnetic state in r²SCAN, but in the hybrids only at saddles with a narrow gap. \"HSE06, relaxed\" is no single point, but has each structure converged again in HSE06. At each charge DFT relaxed starting structures about the site, and for a full shell that stayed there a learned potential proposed more. The lowest form at the site was taken, which needn't be the lowest in the cell. Where hops were searched, it then settled, step by step, into any lower minimum that it reaches with its electrons kept, either over less than 0.2 eV or, if that minimum is no hop away, by a way no higher than its lowest hop. Values are for the settled form unless they say otherwise. H was searched throughout one sphere, of radius 3.5 Å about an O, so its forms lie at different places. At +1 it's a hydroxyl. At −1 it was searched as H⁻ on metal, and separately as a hydroxyl beside two electrons that metals trap within 4.2 Å of the H, and a level takes the lower of those in each method unless it says otherwise. That second search mostly began by drawing two metals together as the O between them made way. It had no learned potential, hops or settling, so how fast its form arises is unknown, and charge 0 wasn't started from it. A formation energy has the Fermi level at the conduction edge, counts O from ½O₂ and H from ½H₂ at rest, and has Kumagai and Oba's correction for a charge's images. A level (q/q′) is the Fermi level at which those charges tie. Levels are counted from the same method's conduction edge in the perfect cell, with its atoms at rest, so a negative one is in the gap and a positive one in the band. That edge is at Γ, from a 2×2×2 mesh. Electrons that spread over more than a quarter of the atoms are the band's, and give no value. Atoms' shares and charges, lengths and harmonic wavenumbers are r²SCAN's. A free energy adds the ideal gas and three modes for each atom that comes or goes, and no other change in the film's vibrations or edges. To see whether the glass itself had relaxed, each full shell's form was undone, with any missing O put back in the best of up to 25 holes. A form one hop away wasn't, and may include such a gain. It's the end of one of the lowest few hops, and others may end lower. In, Ga and Zn count as bonded to O within 2.65, 2.35 and 2.5 Å, and to H within 2.45, 2.2 and 2.25. A bond to O is broken or made if it passes that by 0.15 Å on both sides. Coordinates are in Å from the O, the vacant site, the H or the middle of two H.", "film's_making": "The film is modelled by 8 cubic, periodic and stoichiometric cells of 168 atoms, with no surface and no hydrogen of their own. A learned potential cooled each from a melt, at 10 K/ps from 1,900 to 700 K, at no pressure. r²SCAN relaxed the cells to zero pressure, though a cube keeps a shear stress of about 1 GPa, and aged them: it put a vacancy (neutral, and +2) or a proton at each O, or a hydride beside each metal atom, relaxed, undid that and relaxed again, and kept any form that was over 0.04 eV lower with no O–O or metal–metal bond. A wider search can still find lower ones. A sputtered or ALD film isn't made so, and its structure may differ.", "known_errors": "At 34 sites r²SCAN's search was repeated with twice the effort and another seed. Of their 60 forms, 49 kept their energy within 0.05 eV. Seven came out lower, by up to 0.4 eV (about 30% of r²SCAN's gap), and four higher, by up to 0.75. Forms in five compositions were relaxed again in cells eight times as large, in r²SCAN at the lower cutoff and with no new search. Some bare vacancies then gave their electrons to the band, and fell by 0.4 to 1.5 eV (30% of r²SCAN's gap or more), so the small cell can hold forms that a film wouldn't. They were all three neutral ones whose filled level lay within 0.3 eV of the conduction edge, three of 13 from there to 0.7, and seven of nine at +1 within 0.6, but none of 13 deeper forms. With electrons kept at the defect, 39 levels moved by 0.05 eV (root mean square; 4% of that gap), and 81 formation energies by 0.06, but 20 others, in which more than five atoms move over 0.5 Å, by 0.18 (15%). At the same structures, 16 r²SCAN levels differed in VASP by 0.04 eV, and 40 formation energies by 0.07 (root mean squares; 3 and 5% of the gap). From each method's conduction edge, 29 levels lay on average 0.57 eV higher in r²SCAN than in the RPA with G₀W₀'s edge, and 0.40 higher in HSE06 (19 and 14% of G₀W₀'s gap). DD-PBE0's and HISS's differed from the RPA's by 2 and 5% of it (root mean squares), though their gaps are 17% wider. Those tests were made before the hydroxyl was searched at −1. With about twice the starts its energy stayed within 0.05 eV at 17 of 24 sites, fell at six, by up to 0.3 eV (about 25% of r²SCAN's gap), and rose at one, by 0.4. A site then also starts from the whole cell's other minima, which lowered about one in eight, by a median of 0.3 eV and up to 1.2. Others may be missed by as much. In cells eight times as large, 20 forms with two electrons trapped beside one H were relaxed again too. Five of the nine whose filled level lay over r²SCAN's conduction edge or within 0.3 eV of it gave them to the band, but none of 11 deeper ones. With their electrons kept, their levels moved by 0.05 eV (root mean square; 3% of r²SCAN's gap). With the hydroxyl, 13 r²SCAN levels differed in VASP by 0.02 eV (2% of the gap), and 11 lay on average 0.57 eV over the RPA's, HSE06's 0.36 over, DD-PBE0's 0.04 under and HISS's 0.06 over (19, 12, 1 and 2% of G₀W₀'s gap). The correction for images puts its whole charge at the H, which by a model of two point charges lowers its level by about 0.02 eV.", "lab_check": "We found no measured thermodynamic level or formation energy of this defect in an amorphous film, so those and their trends with composition are unchecked. r²SCAN and HSE06 make H a shallow donor in crystalline ZnO, In₂O₃ and β-Ga₂O₃, as H or muonium is observed to be, while DD-PBE0 and HISS put its (+1/−1) level 0.3 eV under β-Ga₂O₃'s conduction edge. In dense amorphous InGaZnO₄ each method makes the lowest H⁺ stabler than the lowest H⁻ up to the conduction edge, in all eight cells, and in HSE06 no neutral atom was stable at any of 58 sites, as measured carriers and muons imply. A hydroxyl beside two trapped electrons, which was searched after that check, is stabler than the cell's lowest H⁺ at the edge in one of them in DD-PBE0 and HISS, and in none in r²SCAN or HSE06. With no bar set, H⁻'s filled level there (at the 50 or so sites where it stood out from the valence band) was on average 27% shallower in HSE06 than a measured state that grows with H but may be OH's, and 3 to 6% deeper in HISS and DD-PBE0. Five of hydrogen's harmonic wavenumbers in crystalline ZnO and In₂O₃ were 5.3% from measured ones in r²SCAN (root mean square, with the stretches' anharmonicity taken out), which just misses our bar of 5%. HSE06's gap of amorphous InGaZnO₄ is 21% under measured ones, and DD-PBE0's and HISS's are 8 to 9% over.", "cell": {"atoms": "In42 Ga14 Zn14 O98", "side_Å": 13.01, "film's_density_g/cm³": 6.27}, "site": "cell 4, site 93, an O that was chosen at random, apart from its cell's others", "cell's_gap_eV": {"r²SCAN": 1.3, "HSE06": 2.39, "DD-PBE0": 3.17, "HISS": 3.3, "HSE06, relaxed": 2.48}, "calculated_static_permittivity_in_the_correction": 13.9, "charges": [{"charge": "+1", "starting_structures": "57, of which 12 went to another place or bonding", "hydrogen_is": "a hydroxyl", "hydrogen": [{"nearest_O_Å": 1.009, "next_O_Å": 1.69, "between_those_O_Å": 2.7, "nearest_O's_metals": "In at 2.20 Å (5 O), In at 2.21 Å (6 O), In at 2.38 Å (6 O)", "Bader_charge_e": 0.63}], "from_the_chosen_site_Å": 3.04, "film's_change": {"furthest_move": "O by 0.38 Å"}, "atoms_within_3.5_Å_xyz": "H 0.00 0.00 0.00; O 0.44 -0.85 -0.31; O -0.85 1.43 0.33; In -1.30 -2.19 -0.50; In 0.58 -0.47 -2.49; O 1.20 0.06 2.39; In 2.38 -0.94 1.07; O -1.47 0.33 -2.41; In 0.52 2.00 1.98; O -2.43 -1.24 1.04; O 2.48 1.59 0.73; O 1.92 1.21 -2.15; In -1.65 2.34 -1.31; In -2.56 1.10 1.61", "H's_wavenumbers_cm⁻¹": [2904, 1156, 1084], "formation_energy_eV": {"r²SCAN": -1.23, "HSE06": -1.1, "DD-PBE0": -0.76, "HISS": -0.76, "HSE06, relaxed": -1.05}, "of_which_the_images'_correction_in_r²SCAN_eV": 0.1, "to_add_for_a_free_energy_eV": {"for its H, against 0.05 bar of H₂": {"100 °C": 0.44}}}, {"charge": "0", "searched_without": "any start from the hydroxyl beside trapped electrons, which with one electron may be a form too, and the lowest", "starting_structures": "2, of which 2 gave electrons to the conduction band", "no_form": "r²SCAN found none here, and the hybrids weren't tried."}, {"charge": "−1", "searched_as": "H⁻ on metal", "starting_structures": "45, of which 13 went to another place or bonding and 13 gave electrons to the conduction band", "hydrogen_is": "H on metal", "hydrogen": [{"nearest_O_Å": 2.336, "its_metals": "Ga at 1.56 Å (3 O), Ga at 2.12 Å (4 O)", "Bader_charge_e": -0.41}], "from_the_chosen_site_Å": 3.32, "film's_change": {"furthest_move": "O by 0.43 Å", "bonds_broken": "1 Ga–O"}, "atoms_within_3.5_Å_xyz": "H 0.00 0.00 0.00; Ga 0.98 0.58 1.08; Ga -1.52 -1.47 -0.18; O -2.33 0.18 0.02; O 0.12 -2.16 -0.92; O 0.96 1.78 -1.37; O -0.30 0.19 2.48; O 2.54 -0.34 0.87; O 1.26 2.38 1.30; Ga -0.27 1.51 -2.66; In -2.22 1.30 1.86; In -0.05 3.18 -0.14; O -0.59 -0.24 -3.22; O -1.99 -2.20 1.47; O -1.60 2.45 -1.70; In 2.56 -2.30 0.07; O 1.26 -2.69 1.78", "H's_wavenumbers_cm⁻¹": [1894, 820, 636], "highest_filled_Kohn–Sham_level_with_over_8%_on_H,_where_near_or_over_the_valence_edge_eV": {"r²SCAN": -0.68, "HSE06": -1.52, "DD-PBE0": -2.28, "HISS": -2.3, "HSE06, relaxed": -1.56}, "formation_energy_eV": {"r²SCAN": 1.62, "HSE06": 1.47, "DD-PBE0": 1.12, "HISS": 1.03, "HSE06, relaxed": 1.41}, "of_which_the_images'_correction_in_r²SCAN_eV": 0.11, "to_add_for_a_free_energy_eV": {"for its H, against 0.05 bar of H₂": {"100 °C": 0.32, "250 °C": 0.44}}}, {"charge": "−1", "searched_as": "a hydroxyl beside two trapped electrons", "starting_structures": "100, of which 60 gave electrons to the conduction band, 5 trapped their charge elsewhere in the film and 4 went to another place or bonding", "hydrogen_is": "a hydroxyl", "hydrogen": [{"nearest_O_Å": 0.971, "next_O_Å": 2.14, "between_those_O_Å": 2.67, "nearest_O's_metals": "Ga at 2.03 Å (6 O), In at 2.18 Å (4 O), In at 2.22 Å (6 O)", "Bader_charge_e": 0.58}], "trapped_electrons": {"of_the_highest_filled_level": "In with 4 O has 21% (and gains 0.67 e), In with 4 O has 13% (and gains 0.33 e)", "closest_of_those_metals": "In–In at 2.72 Å, against 3.13 in the perfect film"}, "from_the_chosen_site_Å": 2.97, "film's_change": {"furthest_move": "O by 2.62 Å", "move_over_0.5_Å": "6 O and 1 Ga", "bonds_broken": "5 In–O and 1 Ga–O", "bonds_made": "2 In–O, 3 Ga–O and 1 Zn–O"}, "atoms_within_3.5_Å_xyz": "H 0.00 0.00 0.00; O -0.67 0.45 -0.54; O 0.07 0.74 2.01; Ga -1.32 1.63 0.98; O -1.13 -1.90 0.84; O 2.24 0.82 -0.31; In -1.80 -1.35 -1.04; In 0.72 1.87 -1.54; In 0.24 -1.30 2.43; O 0.14 2.87 0.33; Ga 2.71 -0.96 -0.48; O 2.26 -1.53 1.22; In 1.76 1.91 1.48; O 0.67 0.43 -3.10; O 1.76 -2.10 -1.66; O -2.83 0.40 1.69", "H's_wavenumbers_cm⁻¹": [3640, 931, 760], "trapped_electrons'_Kohn–Sham_level_eV": {"r²SCAN": -0.01, "HSE06": -0.5, "DD-PBE0": -1.2, "HISS": -0.95, "HSE06, relaxed": -0.67}, "formation_energy_eV": {"r²SCAN": 1.07, "HSE06": 0.67, "DD-PBE0": 0.34, "HISS": 0.34, "HSE06, relaxed": 0.61}, "of_which_the_images'_correction_in_r²SCAN_eV": 0.12, "relaxed_at_+1,_in_r²SCAN_at_the_lower_cutoff": {"over_the_form_given_at_+1_eV": 0.89, "film's_furthest_atom_from_its_first_place_Å": 2.36}}], "level_(+1/−1)_from_the_conduction_edge_eV": {"r²SCAN": 1.15, "HSE06": 0.89, "DD-PBE0": 0.55, "HISS": 0.55, "HSE06, relaxed": 0.83}, "that_level_with_each_form_at_−1_eV": {"searched as H⁻ on metal": {"r²SCAN": 1.43, "HSE06": 1.28, "DD-PBE0": 0.94, "HISS": 0.9, "HSE06, relaxed": 1.23}, "searched as a hydroxyl beside two trapped electrons": {"r²SCAN": 1.15, "HSE06": 0.89, "DD-PBE0": 0.55, "HISS": 0.55, "HSE06, relaxed": 0.83}}, "stable_charge_at_the_conduction_edge,_before_any_hop": {"r²SCAN": "+1", "HSE06": "+1", "DD-PBE0": "+1", "HISS": "+1", "HSE06, relaxed": "+1"}, "those_methods_agree_on_it": true, "notes": ["In the second form at −1, in r²SCAN, the highest filled level lies over the conduction edge or within 0.3 eV of it, so in a larger cell the band may take its electrons.", "In the second form at −1, the film doesn't go back once the defect is undone, but in r²SCAN stays 0.71 eV over where it began."], "note_on_the_runs": "A run of rough relaxations has up to four, with the time of all and the steps of the longest.", "run_times": ["rough r²SCAN relaxations of a search, in our DFT code, 31 runs (168 to 169 atoms): 45 to 624 s each on 8 vCPUs (AMD EPYC).", "relaxations with a learned potential, and not DFT, 2 runs (169 atoms): 8 s each on one shared H100.", "r²SCAN relaxation and single point, in our DFT code, 4 runs (168 to 169 atoms): 157 to 499 s each on 8 vCPUs (AMD EPYC, Intel Xeon).", "single points in HSE06, DD-PBE0, HISS, with the search for lower states, in our DFT code, 2 runs (169 atoms): 55 to 58 s each on one H100.", "HSE06 relaxation and single point, in our DFT code, 3 runs (169 atoms): 430 to 735 s each on 16 vCPUs (AMD EPYC, Intel Xeon).", "r²SCAN force constants by finite differences, in our DFT code, 3 runs (169 atoms): 331 to 940 s each on 8 vCPUs (Intel Xeon).", "the molecule H₂ in each method, in our DFT code (2 atoms): 46 s on one H200.", "rough r²SCAN relaxations of a search, in our DFT code, 27 runs (168 to 169 atoms): 109 to 2,257 s each on 4 vCPUs (AMD EPYC, Intel Xeon).", "single points in HSE06, DD-PBE0, HISS, with the search for lower states, in our DFT code (169 atoms): 717 s on 16 vCPUs (AMD EPYC).", "rough r²SCAN relaxations of a search, in our DFT code (168 atoms): 7 s on one H200.", "r²SCAN relaxation and single point, in our DFT code (168 atoms): 14 s on one H200.", "single points in HSE06, DD-PBE0, HISS, with the search for lower states, in our DFT code (168 atoms): 46 s on one H200.", "HSE06 relaxation and single point, in our DFT code (168 atoms): 28 s on one H200.", "single points in r²SCAN, HSE06, DD-PBE0, HISS, with the search for lower states, in our DFT code (168 atoms): 146 s on one H200.", "single points in HSE06, with the search for lower states, in our DFT code (168 atoms): 36 s on one H200."]}